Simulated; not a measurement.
{"formula": "MgGeO3", "space_group": "R-3", "property": "point defect", "of": {"defect": "interstitial H"}, "method": {"name": "HSE06 supercell at one k-point, with the atoms held where r²SCAN left them after a search in PBEsol, and corrected for its size", "program": "VASP 6.6.1, with our DFT code for the band gap and the permittivities, and pydefect 0.10.1 for the correction", "known_error": "This sort of defect wasn't checked systematically, but donors' levels deeper than 0.1 eV were 0.3 eV from measured ones on average, and anion vacancies' 0.5 eV."}, "notes": ["Charges from +1 to −1 were calculated, in a supercell of 80 atoms whose images lie 9.9 Å apart. There, at one mean-value k-point, away from Γ, VASP relaxed ten defect structures with PBEsol, and then, with r²SCAN, the best at each charge that the defect held. A relaxation stops, often at its first step in the second functional, once it is predicted to gain under 4 meV more in the first or 8 meV in the second, and that gain is counted. One that runs out of steps may have up to 50 meV left. The size correction (after Kumagai and Oba) uses a static permittivity of 10.2.", "Only its likeliest places were calculated, so a lower one may have been missed. Only the nearest neighbours are listed, so longer bonds may be left out.", "The remaining notes are on the crystal's structure and ground state.", "The measured crystal that matches it was made under high pressure, and may be only metastable at normal pressure.", "A real form can lie above another if it is made at high pressure or temperature. DFT can also misrank two forms, as r²SCAN puts rutile above anatase, and hcp Co above bcc.", "The gap in r²SCAN is typically 20 to 30% too narrow, by our tests."], "caution": "Some of these results are doubtful; see the notes after them.", "structure": {"cell": {"a": 4.943, "c": 13.749}, "sites": [["Mg", "6c", 0, 0, 0.1415], ["Ge", "6c", 0, 0, 0.3463], ["O", "18f", 0.0175, 0.3759, 0.9227]], "relaxed_in": "r²SCAN", "starting_structure": "a measured one from the Crystallography Open Database"}, "values": {"host_band_gap_eV": 5.94, "stable_charges": null, "transition_levels": [{"charges": "+1/-1", "above_valence_band_eV": null, "below_conduction_band_eV": null}]}, "ground_state": {"method": "r²SCAN", "program": "our DFT code", "energy_above_hull_meV_per_atom": 9, "magnetic_order": "none"}, "notes_on_the_results": {"notes": ["VASP then ran HSE06 on three of the defect's structures and on the perfect cell, with the atoms held. Those are the states that were stable in r²SCAN or might become so, and the hybrid hasn't tested any other charge. The valence-band top is the perfect cell's highest level, moved by r²SCAN's step from its k-point to the true top, and the gap of 5.9 eV is HSE06's by our DFT code.", "As the Fermi level rises through the gap, the defect's charge seems to go from +1 to −1. (+1/−1) isn't settled: at a charge of 0, the study in r²SCAN, with self-interaction taken out, traps its electron, and the hybrid binds it less than that study does, and by under 0.6 eV if at all, on a structure from that study. Whatever that state's energy, the charges +1 and −1 cross 5.32 eV above the valence-band top and 0.62 eV below the conduction-band bottom, so the donor level is at least that deep. The charge of −1 may not be stable at all, since the state at a charge of 0 may lie lower.", "Counting from the valence-band top, the study from r²SCAN's energies, in the same gap, has (+1/0) at 5.01 eV; (0/−1) unsettled at 5.52 eV. That study's energy at a charge of 0 isn't plain r²SCAN's, whose self-interaction tends to spread a carrier. The trapped electron's energy is taken from its orbital, as calculated in the same structure without that carrier. Not all of that study's levels are settled.", "At a charge of +1, it has 1 O at 1.01 Å. At a charge of −1, it has 1 Ge at 1.52 Å.", "With self-interaction taken out, the study in r²SCAN traps an electron 0.93 eV from the conduction-band bottom, at a charge of 0. Methods can differ by half an eV or more on such a carrier, even on one structure.", "These further numbers aren't settled. A state at a charge of 0 isn't counted, since a carrier is bound less than in r²SCAN with its self-interaction taken out. If it is counted, then by HSE06's own states, at +1, 0 and −1, the metastable (+1/0) lies 0.19 eV below the conduction-band bottom.", "HSE06 often makes so wide a gap too narrow, by a few tenths of an eV or, in the widest, by over 2 eV, so levels may lie further from one edge or both than is given, and one just inside the true gap may be missed.", "The remaining notes are on the crystal's structure and ground state.", "The crystal lies 9 meV per atom above another structure of this formula, a measured one (COD 9000963) in space group C2/c."]}, "run_times": {"this_property": ["Our DFT code, r²SCAN single point (10 atoms, 100 k-points): 6 s on 4 vCPUs (AMD EPYC).", "Our DFT code, HSE06 single point with band energies (10 atoms, 4×4×4 k-mesh, bands at 2 k-points): 13 s on 16 vCPUs (AMD EPYC).", "Our DFT code, r²SCAN single point with band energies (10 atoms, 6×6×6 k-mesh, bands at 4 k-points): 7 s on 4 vCPUs (AMD EPYC).", "Our DFT code, r²SCAN DFPT Γ-point phonons, permittivity and Born charges with their ground state (10 atoms, 100 k-points, further k-points of its own for the field's response): 8 s on 16 vCPUs (AMD EPYC).", "pydefect, finite-size charge corrections, 17 runs: 2 to 3 s each on 4 vCPUs, summing to 48 s.", "Its runs, timed or not, include those on the perfect crystal, and the semilocal search for the defect's structures."]}}